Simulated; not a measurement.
{"formula": "P3N5", "space_group": "Imm2", "property": "Raman spectrum", "method": {"name": "harmonic modes at Γ, from force constants, Born charges and Raman tensors by perturbation theory in r²SCAN, with Placzek's formula for a powder's areas at 532 nm and 300 K, off resonance", "program": "The DFT code, with our own scripts for the modes, their symmetries and their areas", "known_error": "In our tests on 40 insulators, half of 110 measured Raman lines were met within 1.4%, and nine in ten within 7%; the line of largest area was the one that is measured strongest in 8 of 10 crystals (whose spectra we took from memory), and no efficiency was set against a measured one."}, "notes": ["Strongest means of largest area. Widths aren't calculated, and a narrow line may stand taller.", "Only a few kinds of bond are examined in naming a mode's motion, so it may also stretch others.", "Stability away from Γ wasn't calculated.", "The remaining notes are on the crystal's structure and ground state.", "The measured crystal that matches it was made under high pressure, and may be only metastable at normal pressure.", "A real form can lie above another if it is made at high pressure or temperature. DFT can also misrank two forms, as r²SCAN puts rutile above anatase, and hcp Co above bcc.", "The gap in r²SCAN is typically 20 to 30% too narrow, by our tests."], "values": {"lines_allowed_by_symmetry": 21, "strongest_line_cm-1": 250, "strongest_line_percent_of_area": 28, "strongest_line_efficiency_1e-9_per_cm_per_sr": 190, "total_efficiency_1e-9_per_cm_per_sr": 700, "lines": [{"frequency_cm-1": 250, "symmetry": "A1", "area_percent_of_strongest": 100, "kinetic_energy_and_motion": "N 78%, P 22%"}, {"frequency_cm-1": 263, "symmetry": "B1", "area_percent_of_strongest": "<1", "kinetic_energy_and_motion": "P 68%, N 32%"}, {"frequency_cm-1": 290, "symmetry": "B2", "area_percent_of_strongest": 39, "kinetic_energy_and_motion": "N 79%, P 21%"}, {"frequency_cm-1": 321, "symmetry": "A2", "area_percent_of_strongest": 2, "kinetic_energy_and_motion": "P 75%, N 25%"}, {"frequency_cm-1": 418, "symmetry": "A1", "area_percent_of_strongest": 44, "kinetic_energy_and_motion": "N 55%, P 45%"}, {"frequency_cm-1": 458, "symmetry": "B2", "area_percent_of_strongest": 5, "kinetic_energy_and_motion": "N 81%, P 19%"}, {"frequency_cm-1": 513, "symmetry": "B2", "area_percent_of_strongest": 3, "kinetic_energy_and_motion": "N 67%, P 33%"}, {"frequency_cm-1": 536, "symmetry": "A1", "area_percent_of_strongest": 10, "kinetic_energy_and_motion": "N 67%, P 33%"}, {"frequency_cm-1": 605, "symmetry": "A2", "area_percent_of_strongest": 13, "kinetic_energy_and_motion": "N 92%; stretches P–N"}, {"frequency_cm-1": 627, "symmetry": "A1", "area_percent_of_strongest": 2, "kinetic_energy_and_motion": "P 72%, N 28%"}, {"frequency_cm-1": 659, "symmetry": "B1", "area_percent_of_strongest": 8, "kinetic_energy_and_motion": "N 92%"}, {"frequency_cm-1": 683, "symmetry": "B2", "area_percent_of_strongest": 4, "kinetic_energy_and_motion": "P 68%, N 32%"}, {"frequency_cm-1": 701, "symmetry": "B2", "area_percent_of_strongest": "<1", "kinetic_energy_and_motion": "P 69%, N 31%"}, {"frequency_cm-1": 767, "symmetry": "B1", "area_percent_of_strongest": "<1", "kinetic_energy_and_motion": "N 62%, P 38%; stretches P–N"}, {"frequency_cm-1": 821, "symmetry": "A2", "area_percent_of_strongest": 1, "kinetic_energy_and_motion": "N 83%, P 17%; stretches P–N"}, {"frequency_cm-1": 899, "symmetry": "A1", "area_percent_of_strongest": 59, "kinetic_energy_and_motion": "N 61%, P 39%"}, {"frequency_cm-1": 941, "symmetry": "B2", "area_percent_of_strongest": 2, "kinetic_energy_and_motion": "N 73%, P 27%; stretches P–N"}, {"frequency_cm-1": 1008, "symmetry": "A1", "area_percent_of_strongest": 4, "kinetic_energy_and_motion": "N 79%, P 21%; stretches P–N"}, {"frequency_cm-1": 1162, "symmetry": "A1", "area_percent_of_strongest": 53, "kinetic_energy_and_motion": "N 90%; stretches P–N"}, {"frequency_cm-1": 1166, "symmetry": "B2", "area_percent_of_strongest": 9, "kinetic_energy_and_motion": "N 94%; stretches P–N"}, {"frequency_cm-1": 1194, "symmetry": "B1", "area_percent_of_strongest": "<1", "kinetic_energy_and_motion": "N 72%, P 28%; stretches P–N"}], "optical_modes_by_where_symmetry_allows_them": {"Raman": "3A2", "Raman and infrared": "7A1 + 4B1 + 7B2"}, "mean_electronic_permittivity": 4.83}, "structure": {"cell": {"a": 2.616, "b": 12.933, "c": 4.433}, "sites": [["P", "2a", 0, 0, 0], ["P", "4d", 0, 0.3176, 0.1532], ["N", "2b", 0, 0.5, 0.6971], ["N", "4d", 0, 0.1039, 0.7769], ["N", "4d", 0, 0.2249, 0.427]], "relaxed_in": "r²SCAN", "starting_structure": "a measured one from the Crystallography Open Database"}, "ground_state": {"method": "r²SCAN", "program": "dft", "energy_above_hull_meV_per_atom": 88, "magnetic_order": "none"}, "notes_on_the_results": {"notes": ["In the vibration at 250 cm⁻¹, with the largest move of an atom taken as 0.1 Å, the first-order changes of length include 0.00 to +0.02 Å for P–N (1.57 to 1.74 Å long, and changing most at 1.71).", "For the three strongest lines, the sites with at least 15% of the kinetic energy are: N3 (56%) in the A1 line at 250 cm⁻¹; N1 (59%) and P1 (37%) in the A1 line at 899 cm⁻¹; N2 (79%) in the A1 line at 1162 cm⁻¹. An element's sites are numbered in the structure's order.", "Polar modes are given at their transverse frequencies, with only the Raman area that is scattered within about 15 cm⁻¹ of those. Their longitudinal and oblique waves scatter at other frequencies, up to 1297 cm⁻¹, and are left out of the lines, the total and the shares.", "The remaining notes are on the crystal's structure and ground state.", "The crystal lies 88 meV per atom above another structure of this formula, one from the Materials Project in space group C2/c."]}, "run_times": {"this_property": ["r²SCAN DFPT Γ-point phonons, permittivity and Born charges with their ground state (8 atoms, 135 k-points, further k-points of its own for the field's response): 12 s on 16 vCPUs (AMD EPYC).", "r²SCAN DFPT Raman tensors and χ⁽²⁾ with their ground state (8 atoms, 48 k-points, 288-point k-mesh for the density and further k-points of its own for the field's response): 19 s on 16 vCPUs (AMD EPYC).", "Together these used 8.3 vCPU-minutes."]}}